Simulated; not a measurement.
{"formula": "NaBaAlS3", "space_group": "Pnma", "property": "relaxed structure and formation energy", "method": {"name": "r²SCAN", "program": "dft", "known_error": "On compounds other than oxides and halides in our tests, it missed measured formation enthalpies by 0.06 eV per atom and volumes by 1.6% on average. Its competing phases and elements may have used any of our builds. Put on one zero, their energies agreed within 0.13 meV per atom in nine of ten, but about one magnetic run in fifty ended in another state."}, "notes": ["DFT took every step of the relaxation. No distortion of lower symmetry was looked for, except any that an order of spins or orbitals brings, so the crystal may be unstable against one.", "The hull is built from a list of measured and predicted phases of these elements, in the same method. Most of those were relaxed by a learned potential and then loosely by DFT, which in a few left the potential's cell as it was.", "A label such as Na1 counts that element's sites, in the structure's order.", "The formation energy is relative to bcc Na, bcc Ba, fcc Al and orthorhombic S₈.", "Our list of phases has no other structure of this formula, so none was compared.", "The gap in r²SCAN is typically 20 to 30% too narrow, by our tests."], "caution": "Some of these results are doubtful; see the notes after them.", "structure": {"cell": {"a": 19.763, "b": 8.845, "c": 6.887}, "sites": [["Na", "4a", 0, 0, 0], ["Na", "4c", 0.102, 0.25, 0.3246], ["Ba", "8d", 0.169, 0.5104, 0.7361], ["Al", "4c", 0.3133, 0.25, 0.749], ["Al", "4c", 0.457, 0.25, 0.8924], ["S", "4c", 0.0572, 0.25, 0.7518], ["S", "4c", 0.2422, 0.25, 0.9973], ["S", "4c", 0.2488, 0.25, 0.4878], ["S", "4c", 0.4543, 0.25, 0.2169], ["S", "8d", 0.1108, 0.5575, 0.2697]], "relaxed_in": "r²SCAN", "before_relaxation": {"source": "a measured one from the Crystallography Open Database", "space_group": "Pnma", "cell": {"a": 19.595, "b": 8.838, "c": 6.875}, "sites": [["Na", "4a", 0, 0, 0], ["Na", "4c", 0.1099, 0.25, 0.2682], ["Ba", "8d", 0.1682, 0.5098, 0.7228], ["Al", "4c", 0.3134, 0.25, 0.74], ["Al", "4c", 0.4587, 0.25, 0.8863], ["S", "4c", 0.058, 0.25, 0.7654], ["S", "4c", 0.2411, 0.25, 0.9866], ["S", "4c", 0.2499, 0.25, 0.4767], ["S", "4c", 0.4551, 0.25, 0.2097], ["S", "8d", 0.1107, 0.5581, 0.2654]]}}, "values": {"formation_energy_eV_per_atom": -1.796, "energy_above_hull_meV_per_atom": 0, "cohesive_energy_eV_per_atom": 4.39, "band_gap_eV": 3.1, "gap_is_direct": true, "least_direct_gap_eV": 3.1, "density_g_per_cm3": 3.13, "volume_Å3_per_atom": 25.08, "magnetic_order": "none", "dimensions_of_bonding": 3, "is_polar": false, "nearest_neighbours_Å": {"Al–S": 2.2, "Na–S": 2.75, "Ba–S": 3.18}, "neighbours": {"Na1": "6 S (2 at 2.92, 2 at 3.01 and 2 at 3.08 Å) [NaS₆ octahedron, angles 78 to 102°]", "Na2": "6 S (5 at 2.75 to 3.11 and 1 at 3.57 Å) and 1 Al at 3.47 Å [1 more S at 4.04 Å]", "Ba": "8 S (7 at 3.18 to 3.44 and 1 at 3.87 Å), 1 Al at 3.67 Å and 2 Na at 3.80 and 3.88 Å [1 more S at 4.40 Å]", "Al1": "4 S (1 at 2.20, 1 at 2.21 and 2 at 2.27 Å) [AlS₄ tetrahedron, angles 97 to 116°]", "Al2": "4 S (1 at 2.22, 1 at 2.24 and 2 at 2.33 Å) [AlS₄ tetrahedron, angles 94 to 118°]", "S1 and S4": "1 Al at 2.22 to 2.24 Å, 3 Na at 2.93 to 3.08 Å and 2 Ba at 3.19 to 3.23 Å", "S2": "1 Al at 2.21 Å, 4 Ba (2 at 3.21 and 2 at 3.26 Å) and 1 Na at 3.57 Å", "S3": "1 Al at 2.20 Å, 1 Na at 3.11 Å and 4 Ba (2 at 3.18 and 2 at 3.27 Å)", "S5": "2 Al at 2.27 and 2.33 Å (82° apart), 2 Na at 2.75 and 2.92 Å and 2 Ba at 3.44 and 3.87 Å"}, "shortest_distances_of_other_pairs_Å": {"Al–Al": 3.01, "Na–Na": 3.73}, "lowest_mixture_of_other_formulas": [{"formula": "Na4Al2S5", "space_group": "P2_1/c", "share_of_atoms": 0.458, "formation_energy_eV_per_atom": -1.421, "structure_is_by_analogy": true}, {"formula": "Ba5Al2S8", "space_group": "Cmce", "share_of_atoms": 0.312, "formation_energy_eV_per_atom": -2.129, "structure_is_by_analogy": true}, {"formula": "Ba3Al2S6", "space_group": "C2/c", "share_of_atoms": 0.229, "formation_energy_eV_per_atom": -2.008, "structure_is_by_analogy": true}], "energy_above_that_mixture_meV_per_atom": -19}, "measured": ["Measured at an unlisted temperature: a = 19.595 Å, b = 8.838 Å and c = 6.875 Å (Abudurusuli et al., Dalton Transactions, 2018; COD 7047864). The relaxed volume is 1.1% larger. In the measured cell, the relaxed fractional coordinates put the farthest atom 0.42 Å from its measured place. One Na atom's 2 nearest Na in the measured crystal lie at a mean of 3.59 Å, and in the relaxed one the same atoms lie at a mean of 3.74 Å. Either the calculation or the measurement may be at fault, since published coordinates are often much less sure than the cell.", "Measured: volume 24.80 Å³/atom (296 K, diffraction)."], "notes_on_the_results": {"notes": ["The crystal's relaxation moved far from the starting structure.", "Through its 6 S, Na1 shares faces with 2 Ba, edges with 4 Na and 2 Al, and corners with 2 Na (Na–S–Na 131°), 6 Ba and 4 Al. Through its 6 S, Na2 shares faces with 2 Ba, edges with 2 Na, 4 Ba and 1 Al, and corners with 2 Na (Na–S–Na 131°), 2 Ba and 6 Al. Through its 8 S, Ba shares faces with 2 Na and 2 Ba, edges with 2 Na, 2 Ba and 4 Al, and corners with 4 Na, 6 Ba and 2 Al. Through its 4 S, Al1 shares edges with 6 Ba and 1 Al, and corners with 6 Na. Through its 4 S, Al2 shares edges with 3 Na, 2 Ba and 1 Al, and corners with 4 Na and 4 Ba.", "Started from a learned potential's guess instead, DFT ends with 24 of the 48 atoms over 0.15 Å from the places that are given, by up to 0.75 Å for Na. That is 15 meV higher for all 48 atoms together.", "No moments survive from a start with parallel spins.", "The band gap is direct, at Γ."]}, "run_times": {"relaxation_and_ground_state": ["The learned potential PET-MAD, first guess at the structure, which DFT may not use (48 atoms): 26 s on 4 vCPUs (AMD EPYC).", "r²SCAN single point, 4 runs (48 atoms): from 16 s to 25 s (both of those: 8 k-points, spin-polarised) on 16 vCPUs (AMD EPYC), summing to 76 s.", "r²SCAN relaxation, 3 runs (48 atoms): from 12 s (9 k-points, 4 steps) to 24 s (8 k-points, 10 steps) on 16 vCPUs (AMD EPYC), summing to 53 s.", "r²SCAN single point with band energies, 2 runs (48 atoms, 8 k-points): 10 s (bands at 4 k-points) and 26 s (bands at 24 k-points) on 16 vCPUs (AMD EPYC).", "Together these used 46 vCPU-minutes."]}}